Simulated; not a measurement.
{"formula": "C16H12BrNO2", "space_group": "P-1", "property": "spin–orbit splittings at the band edges", "method": {"name": "r²SCAN with spin–orbit coupling", "program": "dft", "known_error": "In our tests on 11 semiconductors with no atom heavier than tellurium, r²SCAN's split-off energies were typically 5% under the measured ones (in Carrier and Wei, arXiv:cond-mat/0403409), while its gaps are usually too narrow, and its spin splittings have had only one test against measurement (Sakano et al., arXiv:1205.3005)."}, "notes": ["The bands, and so the gap, were made self-consistent with spin–orbit coupling, with no atom moved.", "The crystal has an inversion, which with time reversal keeps every level twofold, so no band's spins are split.", "Coordinates of k are in the reciprocal axes of the conventional cell.", "The remaining notes are on the crystal's structure and ground state.", "In a crystal of molecules, the gap in r²SCAN+rVV10 was typically 35 to 45% narrower than by G₀W₀ in our tests."], "values": {"r²SCAN_gap_without_the_coupling_eV": 3.03, "r²SCAN_gap_with_the_coupling_eV": 3.03, "valence_top_at": "near k = (0.25, 0.33, −0.17)", "conduction_bottom_at": "zone-boundary point k = (0.5, 0.5, 0.5)", "valence_spin_splitting_meV": 0, "valence_spin_splitting_coefficient_α_eV_Å": 0, "conduction_spin_splitting_meV": 0, "conduction_spin_splitting_coefficient_α_eV_Å": 0}, "structure": {"cell": {"a": 5.413, "b": 10.036, "c": 12.123, "alpha": 88.14, "beta": 82.52, "gamma": 76.53}, "sites": [["C", "2i", 0.0183, 0.5024, 0.3168], ["C", "2i", 0.0758, 0.2257, 0.0988], ["C", "2i", 0.0504, 0.3818, 0.3866], ["C", "2i", 0.047, 0.7336, 0.0847], ["C", "2i", 0.103, 0.2869, 0.9953], ["C", "2i", 0.0966, 0.1472, 0.521], ["C", "2i", 0.1002, 0.8563, 0.8757], ["C", "2i", 0.1346, 0.7556, 0.472], ["C", "2i", 0.1545, 0.5467, 0.2273], ["C", "2i", 0.1578, 0.6394, 0.5387], ["C", "2i", 0.12, 0.9246, 0.7642], ["C", "2i", 0.2197, 0.2984, 0.74], ["C", "2i", 0.226, 0.8129, 0.0611], ["C", "2i", 0.2508, 0.8736, 0.9566], ["C", "2i", 0.2827, 0.2831, 0.3807], ["C", "2i", 0.3039, 0.167, 0.447], ["H", "2i", -0.0583, -0.0002, 0.7546], ["H", "2i", 0.1142, 0.0565, 0.5729], ["H", "2i", 0.1942, 0.2406, 0.1609], ["H", "2i", 0.1475, 0.8502, 0.6971], ["H", "2i", 0.2418, 0.3493, 0.9758], ["H", "2i", 0.2972, 0.7699, 0.4142], ["H", "2i", 0.3434, 0.827, 0.1238], ["H", "2i", 0.3382, 0.5645, 0.5337], ["H", "2i", 0.2753, 0.978, 0.7535], ["H", "2i", 0.3877, 0.9374, 0.9381], ["H", "2i", 0.4473, 0.2974, 0.3249], ["H", "2i", 0.485, 0.0921, 0.441], ["O", "2i", 0.2118, 0.4003, 0.6623], ["O", "2i", 0.4012, 0.2025, 0.7437], ["N", "2i", 0.0101, 0.6712, 0.1916], ["Br", "2i", 0.4767, 0.4692, 0.1547]], "relaxed_in": "r²SCAN+rVV10", "starting_structure": "a measured one from the Crystallography Open Database"}, "ground_state": {"method": "r²SCAN+rVV10", "program": "dft", "energy_above_hull_meV_per_atom": 256, "magnetic_order": "none"}, "notes_on_the_results": {"notes": ["Without the coupling, neither edge is a threefold level that lies clear of the other bands, so no split-off energy is given.", "The remaining notes are on the crystal's structure and ground state.", "Its volume ends 9% smaller than in the measured structure from which it began. The calculation leaves out thermal and zero-point expansion."]}, "run_times": {"this_property": ["r²SCAN single point, 2 runs (64 atoms): 6 s (16 k-points) and 19 s (72 k-points) on 16 vCPUs (AMD EPYC).", "r²SCAN single point with band energies, 2 runs (64 atoms, 16 k-points): 12 s (bands at 22 k-points) and 19 s (bands at 82 k-points) on 16 vCPUs.", "r²SCAN+SOC single point with band energies (64 atoms, 16 k-points, with a search for the band edges over many further k-points): 20 s on 16 vCPUs (AMD EPYC).", "Together these used 20 vCPU-minutes."]}}